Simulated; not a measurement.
{"formula": "La2NiIr3Al4", "space_group": "P-4m2", "property": "Bader charges", "method": {"name": "r²SCAN, with Bader's analysis of the density", "program": "our DFT code", "known_error": "In our tests on over 100 crystals, our DFT code's and VASP's mean charges of an element differed by 0.01 e in the median, and by about 0.3 e at most, in perchlorates, where our DFT code's match a calculation with all the electrons."}, "notes": ["Sites are numbered by element in the order of the structure's list, and are given only where an element's atoms differ by 0.05 e or more.", "A Bader charge is not an oxidation state: in a salt it's usually smaller, and in an alloy it also counts how the atoms share the space.", "Our own script averages the atoms' charges, and gives any maximum of the density on a bond between two like atoms of a non-metal or metalloid to those atoms.", "Electrons between the atoms, as in an electride, count as an atom's unless the density has a maximum there.", "The values leave out spin–orbit coupling."], "values": {"mean_charges_e": {"La": 1.59, "Ni": -1.06, "Ir": -3.08, "Al": 1.78}, "charges_of_unlike_sites_e": {"Ir1": -2.69, "Ir2": -3.27, "Al1": 1.84, "Al2": 1.83, "Al3": 1.72}, "mean_basin_volumes_Å3": {"La": 20.6, "Ni": 18.4, "Ir": 32.4, "Al": 7.3}}, "structure": {"cell": {"a": 4.221, "c": 10.437}, "sites": [["La", "2g", 0, 0.5, 0.2438], ["Ni", "1a", 0, 0, 0], ["Ir", "1b", 0.5, 0.5, 0], ["Ir", "2g", 0, 0.5, 0.6358], ["Al", "1c", 0.5, 0.5, 0.5], ["Al", "1d", 0, 0, 0.5], ["Al", "2g", 0, 0.5, 0.8829]], "relaxed_in": "r²SCAN", "starting_structure": "a calculated one from the Alexandria database"}, "ground_state": {"method": "r²SCAN", "program": "our DFT code", "energy_above_hull_meV_per_atom": 34, "magnetic_order": "none"}, "run_times": {"this_property": ["Our DFT code, r²SCAN single point with Bader charges (10 atoms, 486 k-points): 66 s on 4 vCPUs (AMD EPYC)."]}}